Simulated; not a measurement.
{"formula": "LaCo2In5", "space_group": "Immm", "property": "Bader charges", "method": {"name": "r²SCAN, with Bader's analysis of the density", "program": "our DFT code", "known_error": "In our tests on over 100 crystals, our DFT code's and VASP's mean charges of an element differed by 0.01 e in the median, and by about 0.3 e at most, in perchlorates, where our DFT code's match a calculation with all the electrons."}, "notes": ["A Bader charge is not an oxidation state: in a salt it's usually smaller, and in an alloy it also counts how the atoms share the space.", "Our own script averages the atoms' charges, and gives any maximum of the density on a bond between two like atoms of a non-metal or metalloid to those atoms.", "Electrons between the atoms, as in an electride, count as an atom's unless the density has a maximum there.", "The remaining notes are on the crystal's structure and ground state.", "r²SCAN puts the magnetic metals Cr, Fe and Co too low in energy beside many of their compounds, so one that has been made can seem unstable, most of all where that element is among its competing phases.", "r²SCAN can give a metal moments that are too large, or that the real one lacks, and can choose the wrong order."], "structure": {"cell": {"a": 4.305, "b": 7.731, "c": 10.472}, "sites": [["La", "2a", 0, 0, 0], ["Co", "4j", 0.5, 0, 0.2563], ["In", "2d", 0.5, 0, 0.5], ["In", "8l", 0, 0.1947, 0.3423]], "relaxed_in": "r²SCAN", "starting_structure": "a guess, made by putting other elements into a structure that a learned potential had relaxed, and scaling its cell"}, "values": {"mean_charges_e": {"La": 1.51, "Co": -0.52, "In": -0.09}, "mean_basin_volumes_Å3": {"La": 25.4, "Co": 17.1, "In": 22.9}}, "ground_state": {"method": "r²SCAN", "program": "our DFT code", "energy_above_hull_meV_per_atom": 125, "magnetic_order": "antiferromagnetic"}, "run_times": {"this_property": ["Our DFT code, r²SCAN single point with Bader charges (16 atoms, 294 k-points, spin-polarised): 2.0 min on 16 vCPUs (AMD EPYC)."]}}